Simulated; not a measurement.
{"formula": "MgTiO3", "space_group": "R-3", "property": "the electronic and static permittivities, Born charges and optical vibrations at Γ", "method": {"name": "the dielectric response, starting from the crystal as relaxed in r²SCANh", "program": "our DFT code", "run_in": "r²SCANh", "as_run": ["Our DFT code calculated the response to a field and the vibrations at Γ by perturbation theory in r²SCANh, for the relaxed crystal. The force constants come from a coarser k-mesh than usual, and are corrected by the change that r²SCAN shows between the two."], "by_quantity": ["birefringence: r²SCANh, of the electrons alone, at long wavelengths; in size", "refractive index: r²SCANh, of the electrons alone, at long wavelengths"], "in_general": "Perturbation theory gives the electronic permittivity and, except in most magnets, the Born charges. Where it can't take the ground state's functional, another stands in. Harmonic vibrations give the ions' part. Against measurements, r²SCAN's electronic permittivity was typically 5% off (HSE06's 2%), at worst 31% high or 66% low, and the top frequency 3%. Across 120 crystals, r²SCAN's static permittivity was typically 4% off below 20, and 21% above. Our DFT code gives the electrons' response and force constants. A repeat uses VASP. Our own scripts take slopes where runs give only forces or Berry phases, impose symmetry and sum rules, find the modes, and apply Gonze and Lee's formulas."}, "notes": ["Our DFT code calculated the response to a field and the vibrations at Γ by perturbation theory in r²SCANh, for the relaxed crystal. The force constants come from a coarser k-mesh than usual, and are corrected by the change that r²SCAN shows between the two."], "structure": {"cell": {"a": 5.04, "c": 13.843}, "sites": [["Mg", "6c", 0, 0, 0.1453], ["Ti", "6c", 0, 0, 0.3558], ["O", "18f", 0.0176, 0.3719, 0.9201]], "relaxed_in": "r²SCANh", "starting_structure": "a measured one from the Crystallography Open Database"}, "values": {"electronic_permittivity": 4.15, "static_permittivity": 17.4, "refractive_index": 2.038, "birefringence": 0.245, "lowest_optical_vibration_at_Γ_in_cm⁻¹": 230, "highest_vibration_at_Γ_without_the_longitudinal_shift_in_cm⁻¹": 729, "highest_vibration_at_Γ_with_the_longitudinal_shift_in_cm⁻¹": 834}, "notes_on_the_results": {"notes": ["Electronic permittivity ε∞, with the ions held: 4.48 in the plane of a and b and 3.50 along c, with a mean of 4.15. Well below the gap and above the vibrations, the mean gives a refractive index of 2.038, and the birefringence is 0.245, with the lower index for a field along c.", "Born charges in e, as means over directions: Mg +2.39 (principal values +2.25, +2.25 and +2.66), Ti +4.67 (principal values +3.01, +5.50 and +5.50), O −2.35 (principal values −3.57, −2.16 and −1.33).", "Static permittivity, with the ions free and the cell held: 20.4 in the plane of a and b and 11.5 along c, with a mean of 17.4. Of the 13.2 that the ions add to the mean, 4.48 comes from the vibration at 330 cm⁻¹ (kinetic energy 53% Mg and 40% O), 3.28 from that at 275 cm⁻¹ (41% O, 36% Ti and 23% Mg) and 1.94 from that at 314 cm⁻¹ (56% O and 43% Mg). The polar vibrations' mean frequency, weighted by what each adds and taken over inverse squares, is 334 cm⁻¹.", "Optical vibrations at Γ, without the longitudinal shift, run from 230 to 729 cm⁻¹, and number 27. The lowest one's kinetic energy is 76% Ti and 22% Mg, and the highest one's 98% O. With the field that a long polar wave brings, the highest frequency in any direction is 834 cm⁻¹, and that vibration's kinetic energy is 66% O and 27% Ti."]}, "run_times": {"this_calculation": ["Our DFT code, r²SCANh DFPT Γ-point phonons with their ground state (10 atoms, 4×4×4 k-mesh): 3.7 min on 16 vCPUs (Intel Xeon).", "Our DFT code, r²SCAN DFPT Γ-point phonons with their ground state, 2 runs (10 atoms): 1.7 min (4×4×4 k-mesh) and 2.3 min (98 k-points) on 16 vCPUs (Intel Xeon).", "Our DFT code, r²SCANh single point (10 atoms, 3×3×3 k-mesh): 6 s on 16 vCPUs (Intel Xeon).", "Our DFT code, r²SCANh DFPT permittivity and Born charges with their ground state (10 atoms, 3×3×3 k-mesh): 1.7 min on 16 vCPUs (Intel Xeon).", "Together these used 2.5 vCPU-hours."]}}